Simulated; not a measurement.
{"title": "On InF₃(01-12), one In atom takes 1 Me₂amd in exchange for the surface's halide", "sort": "ligand exchange", "process": "A model of a step in thermal atomic layer etching. Materials and reagents are varied systematically, so this pair needn't be a known or workable etch.", "surface": "InF₃(01-12). The reacting atom is one of the top In atoms, chosen for its low coordination. It starts with 6 F as neighbours, of which no F is terminal.", "notation": "Each energy is that of its equation's right side less the left, so it's negative where energy is released. What isn't in square brackets is a gas. Me₂amd is N,N'-dimethylacetamidinate.", "series": [{"series": "On fluorides and fluorinated surfaces, a metal atom takes 1 Me₂amd in exchange for the surface's halide", "what_changes": "the surface", "here": "InF₃(01-12)"}, {"series": "On InF₃(01-12), one In atom takes 1 of an anionic ligand in exchange for the surface's halide", "what_changes": "the ligand", "here": "Me₂amd"}, {"series": "On InF₃(01-12), one In atom takes one Me₂amd after another", "what_changes": "their number", "here": 1}], "method": {"slab": "The slab was cut from the crystal, at r²SCAN+rVV10's lattice, as a stoichiometric and nonpolar one whose ending the learned potential PET-MAD chose. Both its sides were relaxed in r²SCAN+rVV10 before its lowest atoms were held. As it relaxed, the face rebuilt itself, so that its top octahedra share edges in pairs, and none has a terminal F. For this record DFT relaxed all but the 24 held atoms of the slab's 96 (In₂₄F₇₂), in a periodic cell of 11.46 by 11.74 Å at 61° (1.17 nm²) that is 30 Å high.", "dft": "Plane-wave PAW DFT in our DFT code, with a cutoff of 570 eV (around which the plane waves fade out), the Γ point alone, Gaussian smearing of 0.02 eV and a dipole correction. Each gas is one molecule in a box, at the same cutoff. Structures were converged on r²SCAN+rVV10's own forces, to 0.03 eV/Å unless a doubt says otherwise, by our optimiser, in which a learned potential only chooses the next point. Each energy is then a single point with a search for lower electronic states, magnetic ones included. The values in HSE06-D3(BJ), rev-vdW-DF2, RPBE and ωB97M-V are such single points on r²SCAN+rVV10's structures, and not those methods' own minima or saddles. RPBE has no dispersion term, so can put a state that dispersion binds, as it does a large adsorbed molecule, far too high.", "search": "Each changed surface was searched with the potential PET-MAD-S 1.6, learned from r²SCAN without spin, with D3(BJ) added, in 144 to 480 relaxations from random starts, short hot dynamics, ligands placed anew and hops of anions. Only forms in which every ligand is whole and bonded to the reacting atom, and no other metal atom has moved by over 1.6 Å, were counted. Those counts include a deeper search, from new starts and with more moves of anions, for the surface without its In atom and 3 F. The vacancy was also searched without the limit on moves, which found nothing over 0.1 eV below the given form. More starts were then made from these states' forms and their relatives' (with other ligands, or more or fewer, on this slab or a like one), and most were first relaxed and ranked with a second learned potential. Such a start led DFT to the given form of [the surface without its In atom and 3 F]. This record's counts and times leave out that ranking, and the starts that weren't kept. Molecules' shapes and spins were searched with the learned potential OrbMol-v2. DFT relaxed the lowest one or few of each, and its own lowest is given. A lower form may exist.", "crystal": "The bulk crystal is InF₃ in the space group R-3c, relaxed in r²SCAN+rVV10, with a 5×5×5 mesh of k-points."}, "known_errors": ["This sort missed our check against the temperatures at which chlorosilanes and TiCl₄ begin to etch fluoride powders, which tests only an order. Over 17 cases, the energy of an atom's whole removal from one flat face in r²SCAN+rVV10 put 28 of 38 like pairs (74%) in the measured order, where the mark was 75% and chance gives 50%. Those cases rest on seven slabs, and no other ligand or sort of surface was tested.", "A search with twice the effort and another seed led DFT to a form of one of the changed surfaces over 0.1 eV lower in 11 of 46 repeated cases (by up to 1.33 eV). Those repeats were made without any deeper search. On halides, slabs with 1.5 to 2.1 times the atoms changed 12 cases' energies by 0.076 eV on average (2.1% of their mean size), and by at most 0.22. VASP, on the same structures and where it found the same total moments, changed 26 cases' energies by 0.035 eV on average (1.3% of their mean size), and by at most 0.18. A finer k-mesh changed 24 cases' energies by 0.007 eV on average (0.2% of their mean size), and by at most 0.08.", "With two or more ligands on the atom, one search alone can miss a far lower form. ", "Molecules and crystals passed our check of the changes between like cases, against measured or tabulated enthalpies, which include the vibrations that these energies lack. r²SCAN+rVV10's mean errors, with their shares of the enthalpies' mean size, were 0.17 eV (5%) for 19 sublimations of halides, 0.10 eV (9%) for 13 gaseous dimers and adducts, 0.31 eV (33%) for 9 gas reactions that each exchange two to four F for Cl (half of it from InF₃ alone) and 0.33 eV (35%) for 4 reactions that form gaseous acetylacetonates. In the first two groups its values mostly lie above the enthalpies. On r²SCAN+rVV10's structures the four shares were 4, 8, 50 and 52% in HSE06-D3(BJ); 11, 10, 39 and 46% in rev-vdW-DF2; 43, 42, 41 and 53% in RPBE; 4, 5, 35 and 24% in ωB97M-V.", "Energies are electronic ones, extrapolated to no smearing, with no zero-point, thermal or entropy terms and no spin–orbit coupling. They hold for this slab and coverage, and the slab's size wasn't varied for this case.", "These are differences between minima. No barrier was calculated, nor any decomposition of the ligands, and each gas is the one written molecule, though some would condense or form larger ones."], "values": [{"quantity": "energy to take up the last ligand from its acid", "definition": "[the starting surface] + H(Me₂amd) → [the surface with 1 Me₂amd on its In atom and 1 F fewer] + HF", "eV": {"r²SCAN+rVV10": -0.74, "HSE06-D3(BJ)": -0.79, "rev-vdW-DF2": -0.74, "RPBE": 0.12, "ωB97M-V": -0.77}, "agreement": "The 4 methods with dispersion agree on the sign, and span 0.05 eV, or 7% of r²SCAN+rVV10's value. RPBE, without dispersion, has the opposite sign to r²SCAN+rVV10."}, {"quantity": "energy for the atom to leave with its ligands", "definition": "[the surface with 1 Me₂amd on its In atom and 1 F fewer] → [the surface without its In atom and 3 F] + InF₂(Me₂amd)", "eV": {"r²SCAN+rVV10": 4.83, "HSE06-D3(BJ)": 4.39, "rev-vdW-DF2": 3.88, "RPBE": 1.86, "ωB97M-V": 4.68}, "agreement": "The 4 methods with dispersion agree on the sign, and span 0.95 eV, or 20% of r²SCAN+rVV10's value. RPBE, without dispersion, has the same sign as r²SCAN+rVV10."}, {"quantity": "energy for the atom to leave as its plain halide", "definition": "[the starting surface] → [the surface without its In atom and 3 F] + InF₃", "eV": {"r²SCAN+rVV10": 4.86, "HSE06-D3(BJ)": 4.41, "rev-vdW-DF2": 3.85, "RPBE": 2.49, "ωB97M-V": 4.68}, "agreement": "The 4 methods with dispersion agree on the sign, and span 1.01 eV, or 21% of r²SCAN+rVV10's value. RPBE, without dispersion, has the same sign as r²SCAN+rVV10."}, {"quantity": "energy of the whole removal from this site", "definition": "[the starting surface] + H(Me₂amd) → [the surface without its In atom and 3 F] + InF₂(Me₂amd) + HF", "eV": {"r²SCAN+rVV10": 4.09, "HSE06-D3(BJ)": 3.6, "rev-vdW-DF2": 3.14, "RPBE": 1.98, "ωB97M-V": 3.91}, "agreement": "The 4 methods with dispersion agree on the sign, and span 0.95 eV, or 23% of r²SCAN+rVV10's value. RPBE, without dispersion, has the same sign as r²SCAN+rVV10."}, {"quantity": "energy of the whole removal from the bulk crystal", "definition": "[one In atom's share of the bulk crystal] + H(Me₂amd) → InF₂(Me₂amd) + HF", "eV": {"r²SCAN+rVV10": 2.9, "HSE06-D3(BJ)": 2.52, "rev-vdW-DF2": 2.23, "RPBE": 1.43, "ωB97M-V": 2.74}, "agreement": "The 4 methods with dispersion agree on the sign, and span 0.67 eV, or 23% of r²SCAN+rVV10's value. RPBE, without dispersion, has the same sign as r²SCAN+rVV10."}], "states": {"about": "All of these are r²SCAN+rVV10's, unless a key names another method. An atom's number is its place in the cell, and a bonded neighbour is any atom within about 1.3 times the sum of the covalent radii. A slab's gap and edges are those of the whole thin slab at its k-points, surface states and underside included, so they aren't the material's own. Where a molecule has no bound empty level, its LUMO is a state of its box. The dipole is the whole cell's, and is positive where its positive end is on top. Numbers differ from state to state. Positions are those of the reacting atom, its ligands and their bonded neighbours, or of the atoms around a vacancy, with the vacuum along +z.", "each": [{"state": "the starting surface", "formula": "In₂₄F₇₂", "bonded_neighbours_Å": {"In22": "F41 2.08, F42 2.08, F74 2.09, F86 2.09, F88 2.10, F91 2.13"}, "bonds_that_tie_it_to_the_surface_Å": {"In22": [2.08, 2.08, 2.09, 2.09, 2.1, 2.13]}, "bader_charges_e": {"In22": 2.23}, "gap_eV": {"r²SCAN+rVV10": 4.75, "HSE06-D3(BJ)": 6.19}, "band_edges_from_the_vacuum_eV": {"r²SCAN+rVV10": {"highest_filled": -9.62, "lowest_empty": -4.87}, "HSE06-D3(BJ)": {"highest_filled": -10.73, "lowest_empty": -4.55}}, "dipole_e_Å": -0.01, "positions_Å": "In22 2.01 -0.08 14.93; F41 0.46 1.10 15.64; F42 1.37 0.62 13.08; F74 3.32 1.38 15.64; F86 3.42 -1.03 13.72; F88 0.45 -1.48 14.90; F91 3.22 -1.28 16.20"}, {"state": "the surface with 1 Me₂amd on its In atom and 1 F fewer", "formula": "In₂₄C₄H₉N₂F₇₁", "other_starts_relaxed_by_dft_lie_higher_by_eV": [0.01, 0.41, 0.44], "bonded_neighbours_Å": {"In22": "F85 2.07, F42 2.09, F41 2.09, F87 2.13, F74 2.15, N100 2.15"}, "bonds_that_tie_it_to_the_surface_Å": {"In22": [2.07, 2.09, 2.09, 2.13, 2.15]}, "ligands'_bonds_to_metal_atoms_Å": ["Me₂amd: N96–In24 2.14, N100–In22 2.15"], "rise_from_its_starting_place_Å": 0.08, "bader_charges_e": {"In22": 2.15, "N96": -1.29, "N100": -1.28, "sum over the ligands": -0.43}, "gap_eV": {"r²SCAN+rVV10": 1.87, "HSE06-D3(BJ)": 2.79}, "band_edges_from_the_vacuum_eV": {"r²SCAN+rVV10": {"highest_filled": -5.55, "lowest_empty": -3.68}, "HSE06-D3(BJ)": {"highest_filled": -6.14, "lowest_empty": -3.35}}, "dipole_e_Å": 0.72, "positions_Å": "In22 1.90 -0.11 15.01; In24 4.49 -2.54 14.95; F41 0.29 1.07 15.63; F42 1.44 0.62 13.12; F74 3.34 1.37 15.62; F85 3.45 -1.03 13.99; F87 0.33 -1.50 14.63; N96 4.44 -1.62 16.88; C97 5.72 -1.69 17.58; C98 3.35 -1.24 17.55; C99 3.46 -1.07 19.04; N100 2.19 -1.01 16.94; C101 0.97 -0.95 17.75; H102 6.08 -0.69 17.86; H103 5.66 -2.30 18.48; H104 6.46 -2.14 16.93; H105 3.61 -2.04 19.53; H106 2.59 -0.60 19.46; H107 4.33 -0.46 19.27; H108 0.11 -1.04 17.09; H109 0.92 -1.78 18.46; H110 0.87 -0.01 18.28"}, {"state": "H(Me₂amd)", "formula": "C₄H₁₀N₂", "other_starts_relaxed_by_dft_lie_higher_by_eV": [0.05], "bonded_neighbours_Å": {"H1": "N2 1.00"}, "bader_charges_e": {"H1": 0.39, "N6": -1.24}}, {"state": "HF", "formula": "HF", "bonded_neighbours_Å": {"H1": "F2 0.92"}, "bader_charges_e": {"H1": 0.72, "F2": -0.72}}, {"state": "the surface without its In atom and 3 F", "formula": "In₂₃F₆₉", "other_starts_relaxed_by_dft_lie_higher_by_eV": [0.22, 0.49, 0.71, 0.75], "bonded_neighbours_Å": {"F41": "In21 2.05, In8 2.10", "In21": "F40 1.93, F34 2.05, F41 2.05, F81 2.09, F69 2.09", "F40": "In21 1.93", "F84": "In9 2.07, In23 2.17", "F72": "In20 2.10, In17 2.14", "In23": "F59 2.07, F75 2.09, F68 2.10, F87 2.10, F74 2.15, F84 2.17", "F87": "In23 2.10, In9 2.14", "In9": "F84 2.07, F77 2.09, F82 2.10, F88 2.10, F43 2.10, F87 2.14"}, "gap_eV": {"r²SCAN+rVV10": 3.93, "HSE06-D3(BJ)": 5.39}, "dipole_e_Å": -0.36, "positions_Å": "In9 -5.19 -0.58 14.92; In21 -0.12 1.24 14.42; In23 -7.16 -3.26 14.96; F40 -0.06 1.31 16.34; F41 1.30 0.51 13.12; F72 3.00 3.24 15.85; F84 -6.94 -1.30 14.07; F87 -6.02 -2.05 16.24"}, {"state": "InF₂(Me₂amd)", "formula": "InC₄H₉N₂F₂", "bonded_neighbours_Å": {"In1": "F2 1.95, F3 1.95, N4 2.17, N8 2.17, C6 2.59"}, "bader_charges_e": {"In1": 1.93, "F2": -0.73, "F3": -0.73, "N4": -1.31, "N8": -1.31}, "homo_lumo_gap_eV": {"r²SCAN+rVV10": 3.96, "HSE06-D3(BJ)": 4.82}, "positions_Å": "In1 10.17 9.86 9.93; F2 10.99 9.36 11.63; F3 10.58 11.70 9.42; N4 10.01 8.36 8.37; C5 10.75 7.58 7.41; C6 8.69 8.27 8.52; C7 7.87 7.34 7.69; N8 8.20 9.07 9.46; C9 6.80 9.14 9.80; H10 11.81 7.80 7.51; H11 10.61 6.50 7.55; H12 10.46 7.82 6.38; H13 8.16 6.31 7.90; H14 6.81 7.45 7.89; H15 8.06 7.51 6.63; H16 6.41 8.18 10.15; H17 6.68 9.85 10.61; H18 6.18 9.48 8.97"}, {"state": "InF₃", "formula": "InF₃", "bonded_neighbours_Å": {"In1": "F4 1.92, F3 1.92, F2 1.92"}, "bader_charges_e": {"In1": 2.05, "F4": -0.68}}]}, "run_times": ["r²SCAN+rVV10 relaxation in our DFT code, with the learned potential PET-MAD choosing the steps, 15 runs (92 to 110 atoms): 27 to 162 s each on 16 vCPUs (AMD EPYC, AMD EPYC 9755, Intel Xeon).", "r²SCAN+rVV10 single point in our DFT code, with a search for lower electronic states, 15 runs (92 to 110 atoms): 34 to 227 s each on 16 vCPUs (AMD EPYC, AMD EPYC 9755, Intel Xeon, Intel Xeon 6975P-C).", "search for low forms with the learned potential PET-MAD and D3(BJ), 5 runs (92 to 110 atoms): 1,569 to 2,732 s each on 16 vCPUs (AMD EPYC).", "search for low forms with the learned potential PET-MAD and D3(BJ) (96 atoms): 1,426 s on 32 vCPUs (AMD EPYC).", "rev-vdW-DF2 single point in our DFT code, with a search for lower electronic states, 4 runs (92 to 110 atoms): 29 to 110 s each on 16 vCPUs (AMD EPYC, AMD EPYC 9755, Intel Xeon).", "RPBE single point in our DFT code, with a search for lower electronic states, 4 runs (92 to 110 atoms): 19 to 54 s each on 16 vCPUs (AMD EPYC, AMD EPYC 9755, Intel Xeon).", "HSE06-D3(BJ) single point in our DFT code, with a search for lower electronic states, 2 runs (92 to 96 atoms): 15 s each on one H200.", "ωB97M-V single point in our DFT code, with a search for lower electronic states, 2 runs (92 to 96 atoms): 20 to 52 s each on one H200.", "HSE06-D3(BJ) single point in our DFT code, with a search for lower electronic states (110 atoms): 302 s on 16 vCPUs (Intel Xeon).", "ωB97M-V single point in our DFT code, with a search for lower electronic states (110 atoms): 1,685 s on 16 vCPUs (Intel Xeon).", "search for a molecule's low forms with the learned potential OrbMol-v2, 4 runs (2 to 18 atoms): 16 to 80 s each on 8 vCPUs (AMD EPYC).", "r²SCAN+rVV10 relaxation of a molecule in our DFT code, with the learned potential OrbMol-v2 choosing the steps, 5 runs (2 to 18 atoms): 12 to 39 s each on 16 vCPUs (AMD EPYC, Intel Xeon).", "r²SCAN+rVV10 single point of a molecule in our DFT code, with a search for lower electronic states, 4 runs (2 to 16 atoms): 32 to 47 s each on 8 vCPUs (AMD EPYC).", "rev-vdW-DF2 single point of a molecule in our DFT code, with a search for lower electronic states, 3 runs (2 to 16 atoms): 18 to 47 s each on 8 vCPUs (AMD EPYC).", "RPBE single point of a molecule in our DFT code, with a search for lower electronic states, 3 runs (2 to 16 atoms): 9 to 29 s each on 8 vCPUs (AMD EPYC).", "HSE06-D3(BJ) single point of a molecule in our DFT code, with a search for lower electronic states, 2 runs (16 to 18 atoms): 27 to 166 s each on 16 vCPUs (AMD EPYC, Intel Xeon).", "ωB97M-V single point of a molecule in our DFT code, with a search for lower electronic states, 2 runs (16 to 18 atoms): 129 to 195 s each on 16 vCPUs (AMD EPYC, Intel Xeon).", "HSE06-D3(BJ) single point of a molecule in our DFT code, with a search for lower electronic states, 2 runs (2 to 4 atoms): 19 to 23 s each on 8 vCPUs (AMD EPYC).", "ωB97M-V single point of a molecule in our DFT code, with a search for lower electronic states, 2 runs (2 to 4 atoms): 58 to 66 s each on 8 vCPUs (AMD EPYC).", "HSE06-D3(BJ) single point in our DFT code, with a search for lower electronic states (92 atoms): 12 s on one H100.", "ωB97M-V single point in our DFT code, with a search for lower electronic states (92 atoms): 25 s on one H100.", "r²SCAN+rVV10 single point of a molecule in our DFT code, with a search for lower electronic states (18 atoms): 60 s on 16 vCPUs (Intel Xeon).", "rev-vdW-DF2 single point of a molecule in our DFT code, with a search for lower electronic states (18 atoms): 74 s on 16 vCPUs (Intel Xeon).", "RPBE single point of a molecule in our DFT code, with a search for lower electronic states (18 atoms): 25 s on 16 vCPUs (Intel Xeon).", "r²SCAN+rVV10 single point of the bulk crystal in our DFT code, with a search for lower electronic states (8 atoms): 4 s on 16 vCPUs (AMD EPYC).", "rev-vdW-DF2 single point of the bulk crystal in our DFT code, with a search for lower electronic states (8 atoms): 5 s on 16 vCPUs (AMD EPYC).", "RPBE single point of the bulk crystal in our DFT code, with a search for lower electronic states (8 atoms): 4 s on 16 vCPUs (AMD EPYC).", "HSE06-D3(BJ) single point of the bulk crystal in our DFT code, with a search for lower electronic states (8 atoms): 83 s on 16 vCPUs (AMD EPYC).", "ωB97M-V single point of the bulk crystal in our DFT code, with a search for lower electronic states (8 atoms): 22 s on one H200."]}